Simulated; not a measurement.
{"formula": "Cs2BeCrSe4", "space_group": "Fddd", "property": "relaxed structure and formation energy", "method": {"name": "r²SCAN+rVV10", "program": "dft"}, "notes": ["A learned potential took the relaxation's first steps, and DFT finished it. No distortion of lower symmetry was looked for, except any that an order of spins or orbitals brings, so the crystal may be unstable against one.", "The hull is built from a list of measured and predicted phases of these elements, in the same method. Most of those were relaxed by a learned potential and then loosely by DFT, which in a few left the potential's cell as it was.", "In our tests the cohesive energies of 22 transition metals missed by 0.4 eV per atom on average, and a compound carries its elements' errors in proportion.", "Our list of phases has no other structure of this formula, so none was compared.", "Without a U, the gap in r²SCAN+rVV10 of a compound with moments on an open d shell can be several times too narrow.", "r²SCAN+rVV10 can choose the wrong magnetic order, or give one to a crystal that really has none."], "caution": "Some of these results are doubtful; see the notes after them.", "values": {"formation_energy_eV_per_atom": -1.068, "energy_above_hull_meV_per_atom": 36, "cohesive_energy_eV_per_atom": 3.57, "band_gap_eV": 0.66, "gap_is_direct": false, "least_direct_gap_eV": 0.68, "density_g_per_cm3": 4.27, "volume_Å3_per_atom": 31.26, "magnetic_order": "ferromagnetic", "kind_of_order_is_decided_in_this_method": false, "net_moment_μB_per_formula_unit": 2.0, "dimensions_of_bonding": 3, "is_polar": false, "nearest_neighbours_Å": {"Be–Se": 2.26, "Cr–Se": 2.31, "Cs–Se": 3.66}, "neighbours": {"Cs": "8 Se at 3.66 to 3.81 Å", "Be": "4 Se at 2.26 Å [BeSe₄ tetrahedron, angles 103 to 114°]", "Cr": "4 Se at 2.31 Å [CrSe₄ tetrahedron, angles 101 to 115°]", "Se": "1 Be at 2.26 Å, 1 Cr at 2.31 Å and 4 Cs at 3.66 to 3.81 Å"}, "shortest_distances_of_other_pairs_Å": {"Be–Cr": 2.87}, "lowest_mixture_of_other_formulas": [{"formula": "Cs2Be3Se4", "space_group": "Ibam", "share_of_atoms": 0.375, "formation_energy_eV_per_atom": -1.144, "structure_is_by_analogy": true}, {"formula": "CsCr3Se5", "space_group": "C2/m", "share_of_atoms": 0.375, "formation_energy_eV_per_atom": -1.013, "structure_is_by_analogy": true}, {"formula": "Cs2Se2", "space_group": "Pbam", "share_of_atoms": 0.25, "formation_energy_eV_per_atom": -1.179, "structure_is_by_analogy": true}], "energy_above_that_mixture_meV_per_atom": 36}, "structure": {"origin_choice": 2, "cell": {"a": 5.75, "b": 13.884, "c": 25.064}, "sites": [["Cs", "16g", 0.125, 0.125, 0.447], ["Be", "8a", 0.125, 0.125, 0.125], ["Cr", "8b", 0.125, 0.125, 0.625], ["Se", "32h", 0.1193, 0.2862, 0.324]], "relaxed_in": "r²SCAN+rVV10", "before_relaxation": {"source": "a calculated one from the Alexandria database", "space_group": "Fddd", "origin_choice": 2, "cell": {"a": 5.771, "b": 14.496, "c": 25.684}, "sites": [["Cs", "16g", 0.125, 0.125, 0.4471], ["Be", "8a", 0.125, 0.125, 0.125], ["Cr", "8b", 0.125, 0.125, 0.625], ["Se", "32h", 0.1186, 0.2886, 0.3253]]}}, "notes_on_the_results": {"notes": ["Through its 4 Se, Be shares edges with 2 Cr. Through its 4 Se, Cr shares edges with 2 Be. That count leaves out Cs.", "The formation energy is relative to bcc Cs, hcp Be, antiferromagnetic bcc Cr and trigonal Se.", "The magnetic order is undecided, since the lowest states are too close to rank with confidence.", "The band gap is indirect, from a point near k = (0.49, 0.03, 0.07) to a point near k = (0.42, 0, 0.52). At their nearest, the two edges' k-points lie 0.14 Å⁻¹ apart. Both edges of the gap belong to the majority spin. The least direct gap within one spin lies at a point near k = (0.45, 0, 0). Here k is in the reciprocal axes of the conventional cell."], "on_the_method": {"known_error": "On compounds with a large volume per atom in our tests, it missed measured formation enthalpies by 0.06 eV per atom and volumes by 1.7% on average. Its competing phases and elements may have used any of our builds. Put on one zero, their energies agreed within 0.13 meV per atom in nine of ten, but about one magnetic run in fifty ended in another state."}}, "run_times": {"relaxation_and_ground_state": ["The learned potential PET-OMat, first guess at the structure, which DFT may not use (16 atoms): 12 s on 4 vCPUs (Intel Xeon).", "r²SCAN+rVV10 single point, 2 runs (16 atoms): 20 s (48 k-points, light settings) and 33 s (20 k-points, spin-polarised) on 4 vCPUs (Intel Xeon).", "r²SCAN+rVV10 single point, 10 runs (spin-polarised): from 10 s (16 atoms, 72 k-points, light settings) to 58 s (32 atoms, 60 k-points) on 16 vCPUs, summing to 5.9 min.", "r²SCAN+rVV10 relaxation (16 atoms, 40 k-points, spin-polarised, 6 steps): 39 s on 16 vCPUs (Intel Xeon).", "r²SCAN+rVV10 single point with band energies, 3 runs (16 atoms, 120 k-points, spin-polarised): from 29 s (bands at 17 k-points) to 88 s (bands at 74 k-points) on 16 vCPUs, summing to 2.6 min.", "Together these used 2.5 vCPU-hours."]}}